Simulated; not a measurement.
{"formula": "HfAu3Al", "space_group": "Pm-3m", "property": "Mössbauer parameters", "of": {"nucleus": "197Au"}, "method": {"name": "r²SCAN", "program": "dft", "known_error": "Those of linear gold(I) were 11 to 38% too small, and those of square-planar gold(III) up to 1.9 mm/s off, most of all where the measured one is near zero."}, "notes": ["Spin–orbit coupling is left out, which can move the gradients at and beside Hf and Au. In our tests it moved some heavy elements' by next to nothing, and Bi's in Bi₂Se₃ by over half.", "The line was fitted to shifts from −1.47 to +2.45 mm/s, so one outside that range may be further off."], "values": {"sites": {"Au1": {"isomer_shift_mm_per_s": null, "quadrupole_splitting_mm_per_s": 0}, "Au2": {"isomer_shift_mm_per_s": null, "quadrupole_splitting_mm_per_s": 1.23, "Vzz_1e21_V_per_m2": 11.6, "asymmetry": 0, "Vzz_axis": "along ⟨111⟩"}}}, "structure": {"cell": {"a": 6.451}, "sites": [["Hf", "3c", 0, 0.5, 0.5], ["Au", "1b", 0.5, 0.5, 0.5], ["Au", "8g", 0.2269, 0.2269, 0.2269], ["Al", "3d", 0.5, 0, 0]], "relaxed_in": "r²SCAN", "starting_structure": "a calculated one from the Alexandria database"}, "ground_state": {"method": "r²SCAN", "program": "dft", "energy_above_hull_meV_per_atom": 61, "magnetic_order": "none"}, "notes_on_the_results": {"notes": ["The parameters are for atoms at rest. Velocities are for the γ ray of 77.3 keV. The splitting has the sign of eQVzz, for the ground level's tabulated quadrupole moment Q of +547 mb (Stone, IAEA, INDC(NDS)-0833, 2021). A site's number counts its element's sites in the structure's order.", "At Au1 the isomer shift comes out as +0.96 mm/s.", "At Au2 the isomer shift comes out as +4.03 mm/s.", "By Löwdin's projections in the DFT code, Au1's d orbitals hold 9.69 electrons; Au2's d orbitals hold 9.59 electrons, and dxy + dx²−y² − (dxz + dyz)/2 − dz² is −0.10, with z along the axis of Vzz. These counts move charge from anions to cations, so they compare only between sites with like neighbours, and to about 0.03 electron. A positive imbalance makes Vzz more positive, but uneven p orbitals, which aren't counted, often outweigh it.", "The isomer shift is against a source in Pt, from the density at the nucleus by a straight line that is fitted to the measured shifts of 12 sites. It misses those by nearly a fifth of their range, so the shift isn't given as a value."]}, "run_times": {"this_property": ["r²SCAN single point with electric field gradients (15 atoms, 686 k-points): 48 s on 4 vCPUs (Intel Xeon).", "r²SCAN single point with electric field gradients on a coarser k-mesh as a check (15 atoms, 500 k-points): 26 s on 4 vCPUs (Intel Xeon).", "r²SCAN single point (15 atoms, 500 k-points): 42 s on 4 vCPUs (Intel Xeon).", "Together these used 7.7 vCPU-minutes."]}}